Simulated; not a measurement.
{"material": "amorphous SiO₂/largely crystalline HfO₂ with an oxide layer of 75% Nb and 25% Zr", "family": "dipole layers between amorphous silica and largely crystalline hafnia", "design": {"dopant": "Nb", "codopant": "Zr", "share": 25}, "added_cations_1e14_per_cm2": {"Nb": 5.44, "Zr": 1.81}, "method": "Learned potentials made this structure. NEP89 quenched the two films, and PET-MAD relaxed them, and then, with every mass set to 25 u, melted the middle of the stack at 5000 K, held it at 3200 K for 4.5 ps, cooled it to 1400 K in 9 ps and then to 100 K, and relaxed it. r²SCAN at 500 eV (PAW, Γ point, dipole correction) then relaxed it for up to 12 steps, towards 0.12 eV/Å. Atoms tagged 0 stayed where the potentials put them, and those tagged 2 moved as one body. The undoped stacks' and crystalline oxides' values were calculated beforehand in the DFT code, with the same PAW files. A threshold shift is the vacuum step of a blank, which is the same stack with a layer of HfO₂, less this stack's.", "check_against_measurements": "This method missed its check: for six elements, differences between mean shifts were 0.32 V off, where 0.25 was allowed and predicting no change gives 0.44. That supports a large change's direction, and not its size. The other quantities are unchecked. No measured shift was compared for Nb. No measured shift was compared for Zr.", "limits": "There is no silicon channel, gate metal or fixed charge, and the layer was put at the interface by hand. The potentials have no explicit long-range electrostatics. PET-MAD's energies favour large dipoles more than r²SCAN's do, so it probably exaggerates differences between layers. The slab's free faces can set its gap. The melt's height is fixed by an assumed volume for each oxide, which the added thickness mostly repeats.", "note": "This is one small glass. Its step scatters from glass to glass by 0.6 to 1.2 V, depending on the layer, so only the mean of many is a prediction. A state's shares are as the DFT code divides it among the atoms, and another division would give other shares.", "zero_of_the_shifts": "The blank only adds HfO₂ to HfO₂, which should shift nothing, yet its vacuum step lies 0.26 ± 0.05 V from that of the stack with no layer, for an unknown cause. So the zero of these shifts is unsure by about that much, and those from the blank were mostly more negative than the measured ones. This layer's mean shift is negative from the blank and positive from the stack with no layer, so the calculation doesn't show which way it moves a threshold.", "threshold_shift_of_all_cells_V": {"mean": -0.156, "standard_error": 0.06, "cells": 126, "mean_from_the_stack_with_no_layer": 0.112}, "r2SCAN": {"vacuum_step_hafnia_less_silica_eV": -1.51, "slab_gap_eV": 3.674, "highest_filled_state_shares": {"O": 0.95, "Si": 0.0, "Hf": 0.05, "Nb": 0.0, "Zr": 0.0}, "lowest_empty_state_shares": {"O": 0.32, "Si": 0.0, "Hf": 0.02, "Nb": 0.62, "Zr": 0.04}, "threshold_shift_V": -0.039, "largest_force_left_eV_per_angstrom": 0.55, "dopants": {"Nb": {"effective_coordination_number": 4.33, "oxygen_bond_angstrom": 1.887, "share_of_its_oxygens_on_Si": 0.23, "share_of_its_oxygens_on_Hf": 0.32}, "Zr": {"effective_coordination_number": 5.1, "oxygen_bond_angstrom": 2.077, "share_of_its_oxygens_on_Si": 0.36, "share_of_its_oxygens_on_Hf": 0.27}}, "Si_O_Si_bridges": 44, "oxygens_on_one_Si": 8, "O_O_bonds": 0}, "structure_from_the_learned_potentials": {"cell_angstrom": [10.5, 10.5, 30.0], "elements": "O O Si O O O O O O O Si O O O Si Si O O Si Si O O Si Si O O Si O Si Si O Si Si Si Si Si O Si Si O Si O Si O O O O O Si O O O O O O Si O O O O O O O Si O O Si O O O O O Hf O O Hf O O O O O Hf Hf Hf O Hf O O O O Hf O O O Hf O O Hf Hf O O O O O O O Hf O O O Hf Hf Hf O O O O O O O O Hf O O O Hf Hf Hf O Hf O Hf O O Hf O O O O Hf Hf Hf O O O O O O Nb O O O Nb O O O O O Nb O Zr Nb O O O Nb Nb Zr O O O", "tags": "010111010010110100001001011111000111000000000101000011110111110111111000211212212211112222212211112211211212211121122121221121121222211211221221111111111111111111111111111", "positions_angstrom": [[8.918, 8.432, 8.528], [4.625, 9.136, 12.252], [9.775, 1.052, 7.294], [9.379, 9.011, 11.23], [9.609, 6.709, 12.684], [5.137, 1.073, 11.179], [4.837, 8.443, 8.126], [6.732, 4.267, 16.211], [6.283, 1.078, 8.742], [0.777, 1.049, 6.707], [8.219, 9.686, 12.061], [5.702, 6.305, 5.698], [0.736, 9.547, 9.699], [4.936, 6.673, 10.141], [7.134, 6.383, 6.57], [1.629, 1.553, 12.459], [3.78, 4.45, 5.443], [2.109, 9.531, 5.582], [1.842, 8.138, 6.423], [5.511, 2.351, 8.096], [7.684, 8.461, 13.085], [2.535, 3.349, 7.396], [4.111, 5.93, 6.093], [7.951, 4.008, 10.577], [6.579, 3.515, 7.873], [6.716, 8.223, 15.767], [0.706, 0.703, 9.875], [3.962, 4.834, 11.761], [8.654, 7.273, 13.805], [9.976, 8.467, 9.825], [4.159, 5.885, 7.717], [8.142, 3.76, 7.595], [2.794, 3.078, 8.965], [2.253, 1.795, 15.272], [2.421, 4.464, 11.446], [10.225, 5.888, 11.454], [8.94, 2.442, 6.995], [2.239, 0.499, 6.28], [9.228, 8.556, 6.937], [8.087, 7.658, 6.168], [5.133, 6.892, 8.56], [8.111, 5.044, 6.57], [3.501, 2.99, 6.132], [4.367, 2.756, 9.165], [4.866, 2.257, 6.622], [0.435, 1.095, 11.439], [2.849, 6.98, 5.774], [6.631, 4.891, 10.985], [3.508, 9.333, 8.455], [3.264, 0.193, 7.561], [6.653, 6.576, 8.112], [2.259, 8.384, 7.992], [7.639, 6.211, 14.484], [1.261, 5.525, 11.776], [2.086, 3.064, 12.16], [4.057, 10.37, 11.411], [0.204, 7.961, 6.48], [2.309, 4.312, 9.831], [7.446, 2.446, 10.78], [8.532, 0.388, 13.124], [10.279, 6.892, 10.15], [1.237, 1.456, 14.035], [8.663, 4.085, 9.106], [6.552, 1.132, 10.389], [3.552, 9.787, 9.984], [9.244, 4.57, 11.405], [5.287, 5.737, 11.438], [1.925, 1.713, 9.422], [8.718, 6.356, 17.198], [9.102, 10.183, 6.685], [2.8, 1.732, 5.349], [9.939, 0.973, 8.914], [10.398, 8.068, 24.224], [8.676, 2.714, 20.876], [1.651, 2.688, 20.849], [6.898, 2.821, 24.226], [1.689, 5.217, 20.962], [1.651, 4.114, 24.598], [3.398, 1.345, 22.837], [5.139, 10.477, 20.772], [10.396, 9.32, 22.64], [3.398, 2.819, 24.224], [5.206, 1.36, 19.033], [10.414, 9.087, 20.516], [1.672, 10.473, 21.006], [8.68, 6.442, 19.344], [8.648, 1.675, 24.651], [3.398, 6.596, 22.839], [6.899, 6.595, 22.838], [8.646, 9.364, 24.598], [8.648, 5.483, 23.126], [8.648, 10.484, 21.019], [10.399, 6.598, 22.835], [1.647, 1.673, 24.649], [1.614, 1.269, 19.397], [8.996, 9.132, 17.225], [7.14, 0.0, 18.993], [10.428, 3.833, 20.567], [3.398, 8.069, 24.226], [5.148, 1.673, 24.65], [2.565, 0.574, 16.256], [3.942, 8.404, 15.243], [10.397, 1.347, 22.838], [1.632, 3.053, 16.144], [5.162, 7.933, 20.567], [5.148, 6.923, 24.65], [5.065, 6.445, 19.145], [6.897, 9.319, 22.642], [10.397, 4.07, 22.644], [3.366, 7.778, 18.674], [6.891, 9.131, 20.51], [8.737, 1.325, 19.447], [6.899, 8.068, 24.225], [10.416, 2.467, 18.981], [3.379, 5.209, 18.997], [5.144, 4.114, 24.599], [8.644, 4.115, 24.6], [1.27, 6.207, 17.131], [6.898, 1.346, 22.839], [5.184, 2.691, 20.643], [8.65, 6.923, 24.651], [5.148, 0.233, 23.125], [1.676, 7.943, 20.652], [10.378, 5.254, 19.17], [3.398, 4.069, 22.64], [3.424, 3.803, 20.518], [6.895, 3.859, 20.512], [1.647, 0.234, 23.123], [5.127, 5.206, 20.93], [5.148, 5.484, 23.126], [5.147, 9.363, 24.599], [8.646, 0.234, 23.125], [6.898, 4.068, 22.642], [5.436, 6.467, 17.147], [3.401, 9.091, 20.436], [1.646, 9.364, 24.596], [7.019, 2.449, 18.984], [5.233, 9.999, 17.445], [3.398, 9.318, 22.641], [10.398, 2.819, 24.226], [1.649, 6.426, 19.248], [1.647, 5.484, 23.126], [1.647, 6.923, 24.651], [8.62, 5.215, 21.004], [6.992, 7.973, 18.698], [2.822, 0.505, 12.209], [10.411, 0.003, 19.119], [5.127, 2.18, 17.067], [7.257, 0.916, 14.461], [10.413, 7.705, 18.862], [7.256, 10.266, 10.905], [6.914, 5.345, 19.068], [5.116, 3.192, 15.603], [1.295, 8.832, 16.705], [4.008, 4.74, 15.797], [6.47, 2.592, 14.291], [7.647, 0.537, 16.233], [9.662, 7.828, 14.953], [10.271, 7.886, 16.762], [8.633, 7.964, 20.704], [3.291, 9.316, 16.883], [7.019, 9.355, 17.208], [3.683, 2.316, 14.66], [3.349, 2.352, 19.019], [5.89, 10.345, 14.186], [7.049, 6.043, 16.335], [2.1, 4.913, 15.957], [5.347, 8.282, 13.855], [3.099, 10.344, 18.881], [5.49, 6.59, 12.786], [1.531, 5.384, 14.429]]}, "structure_after_r2SCAN": {"cell_angstrom": [10.5, 10.5, 30.0], "elements": "O O Si O O O O O O O Si O O O Si Si O O Si Si O O Si Si O O Si O Si Si O Si Si Si Si Si O Si Si O Si O Si O O O O O Si O O O O O O Si O O O O O O O Si O O Si O O O O O Hf O O Hf O O O O O Hf Hf Hf O Hf O O O O Hf O O O Hf O O Hf Hf O O O O O O O Hf O O O Hf Hf Hf O O O O O O O O Hf O O O Hf Hf Hf O Hf O Hf O O Hf O O O O Hf Hf Hf O O O O O O Nb O O O Nb O O O O O Nb O Zr Nb O O O Nb Nb Zr O O O", "tags": "010111010010110100001001011111000111000000000101000011110111110111111000211212212211112222212211112211211212211121122121221121121222211211221221111111111111111111111111111", "positions_angstrom": [[8.918, 8.432, 8.528], [4.713, 9.166, 12.205], [9.775, 1.052, 7.294], [9.416, 9.047, 11.18], [9.629, 6.747, 12.611], [5.151, 1.107, 11.174], [4.837, 8.443, 8.126], [6.804, 4.488, 16.112], [6.283, 1.078, 8.742], [0.777, 1.049, 6.707], [8.248, 9.749, 11.969], [5.702, 6.305, 5.698], [0.766, 9.562, 9.672], [4.946, 6.693, 10.145], [7.134, 6.383, 6.57], [1.684, 1.555, 12.497], [3.78, 4.45, 5.443], [2.109, 9.531, 5.582], [1.842, 8.138, 6.423], [5.511, 2.351, 8.096], [7.708, 8.539, 12.986], [2.535, 3.349, 7.396], [4.111, 5.93, 6.093], [7.943, 4.033, 10.576], [6.579, 3.515, 7.873], [6.933, 8.442, 15.616], [0.718, 0.716, 9.877], [3.976, 4.882, 11.785], [8.726, 7.412, 13.717], [10.013, 8.475, 9.795], [4.159, 5.885, 7.717], [8.142, 3.76, 7.595], [2.794, 3.078, 8.965], [2.159, 2.147, 15.336], [2.451, 4.467, 11.451], [10.239, 5.891, 11.411], [8.94, 2.442, 6.995], [2.239, 0.499, 6.28], [9.228, 8.556, 6.937], [8.087, 7.658, 6.168], [5.133, 6.892, 8.56], [8.111, 5.044, 6.57], [3.501, 2.99, 6.132], [4.367, 2.756, 9.165], [4.866, 2.257, 6.622], [0.499, 1.101, 11.456], [2.849, 6.98, 5.774], [6.635, 4.922, 10.992], [3.508, 9.333, 8.455], [3.264, 0.193, 7.561], [6.653, 6.576, 8.112], [2.259, 8.384, 7.992], [7.784, 6.344, 14.471], [1.247, 5.48, 11.767], [2.155, 3.068, 12.193], [4.085, 10.392, 11.399], [0.204, 7.961, 6.48], [2.333, 4.314, 9.838], [7.441, 2.468, 10.785], [8.597, 0.503, 12.949], [10.324, 6.9, 10.111], [1.301, 1.493, 14.088], [8.663, 4.085, 9.106], [6.554, 1.155, 10.371], [3.554, 9.81, 9.981], [9.247, 4.58, 11.394], [5.303, 5.787, 11.462], [1.929, 1.725, 9.417], [8.966, 6.732, 17.012], [9.102, 10.183, 6.685], [2.8, 1.732, 5.349], [9.939, 0.973, 8.914], [10.63, 8.558, 23.96], [8.904, 3.178, 20.602], [1.868, 3.15, 20.479], [7.13, 3.31, 23.963], [1.918, 5.685, 20.727], [1.883, 4.604, 24.334], [3.63, 1.835, 22.573], [5.408, 10.97, 20.617], [10.628, 9.81, 22.377], [3.63, 3.309, 23.961], [5.373, 1.831, 18.915], [10.648, 9.59, 20.25], [1.903, 10.972, 20.684], [8.912, 6.928, 19.108], [8.88, 2.164, 24.387], [3.63, 7.086, 22.575], [7.131, 7.085, 22.574], [8.879, 9.853, 24.335], [8.88, 5.973, 22.862], [8.872, 10.976, 20.738], [10.631, 7.088, 22.571], [1.879, 2.162, 24.385], [1.853, 1.749, 18.948], [9.191, 9.514, 16.994], [7.318, 0.42, 18.708], [10.652, 4.26, 20.3], [3.63, 8.559, 23.962], [5.38, 2.163, 24.386], [2.271, 1.22, 16.693], [4.029, 8.8, 15.173], [10.63, 1.836, 22.574], [1.518, 3.601, 15.762], [5.349, 8.44, 20.32], [5.381, 7.413, 24.387], [5.298, 6.939, 18.912], [7.129, 9.808, 22.378], [10.629, 4.56, 22.38], [3.513, 8.328, 18.401], [7.117, 9.603, 20.26], [8.94, 1.789, 19.152], [7.132, 8.558, 23.962], [10.601, 2.935, 18.672], [3.592, 5.749, 18.78], [5.376, 4.604, 24.335], [8.877, 4.605, 24.337], [1.462, 6.645, 16.934], [7.13, 1.836, 22.575], [5.379, 3.192, 20.446], [8.882, 7.412, 24.387], [5.38, 0.723, 22.862], [1.9, 8.423, 20.433], [10.604, 5.728, 18.972], [3.63, 4.559, 22.377], [3.619, 4.304, 20.255], [7.12, 4.33, 20.249], [1.879, 0.723, 22.859], [5.394, 5.708, 20.655], [5.38, 5.973, 22.862], [5.379, 9.853, 24.335], [8.879, 0.724, 22.862], [7.13, 4.558, 22.379], [5.538, 6.796, 16.911], [3.612, 9.587, 20.245], [1.878, 9.854, 24.333], [7.213, 2.901, 18.776], [5.41, 10.212, 17.09], [3.63, 9.808, 22.378], [10.63, 3.309, 23.963], [1.848, 6.905, 19.027], [1.879, 5.974, 22.862], [1.879, 7.413, 24.387], [8.792, 5.694, 20.737], [7.158, 8.354, 18.496], [2.873, 0.503, 12.251], [10.639, 0.461, 18.824], [5.38, 2.336, 16.886], [7.313, 1.175, 14.201], [10.643, 8.179, 18.631], [7.256, 10.273, 10.823], [7.137, 5.781, 18.716], [5.218, 3.388, 15.456], [1.479, 9.217, 16.311], [4.124, 4.937, 15.666], [6.445, 2.833, 14.039], [7.802, 0.881, 15.955], [9.779, 8.11, 14.732], [10.45, 8.282, 16.5], [8.861, 8.46, 20.456], [3.395, 9.765, 16.783], [7.192, 9.727, 16.94], [3.674, 2.42, 14.782], [3.596, 2.924, 18.727], [6.007, 10.515, 14.022], [7.208, 6.246, 16.321], [2.263, 5.383, 15.724], [5.44, 8.401, 13.836], [3.55, 10.905, 18.729], [5.531, 6.643, 12.808], [1.895, 6.099, 14.225]]}, "run_times": ["melt and quench of 2 cells with the learned potential PET-MAD, 64 runs (171 atoms): 4,089 to 6,558 s each on 4 vCPUs (AMD EPYC).", "r²SCAN relaxation, 128 runs (171 atoms): 105 to 1,025 s each on 16 vCPUs (AMD EPYC, Intel Xeon).", "HSE06 single point, 4 runs (171 atoms): 503 to 756 s each on 16 vCPUs (AMD EPYC)."]}